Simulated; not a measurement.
{"title": "The residual resistivity of W2N (fcc metal with ordered N in half of its octahedral holes) with Al on sites of W, 12.0 for each 100 of all its sites, which is 18% of its W sites", "composition, at.%": {"W": 54.7, "N": 33.3, "Al": 12.0}, "the perfect crystal": "W2N (fcc metal with ordered N in half of its octahedral holes), I4_1/amd (141)", "series": ["The residual resistivity of W2N (fcc metal with ordered N in half of its octahedral holes) with Al on sites of W", "The residual resistivity of W2N (fcc metal with ordered N in half of its octahedral holes) with defects, about 12 for each 100 of all the crystal's sites", "The residual resistivity of nitrides with Al on sites of the other element, about 12 for each 100 of all the crystal's sites"], "method": "The Kubo–Greenwood formula, summed by our own script on the levels and velocities of plane-wave PAW DFT in VASP 6.6.1, in r²SCAN, PBEsol and LDA, all on structures that PBEsol relaxed at 520 eV on 2×2×2 k-points. Each method has one self-consistent run on each cell, on 8 other inequivalent k-points, at 400 eV, with a Gaussian smearing of 0.1 eV and the PBE PAW datasets N, Al and W. The runs have no spin, and no moments were tried. A periodic cell conducts perfectly by itself, so each one's conductivity, as a mean over directions, was summed with an added scattering rate η of 0.1 to 0.5 eV (a Lorentzian's half width), and fitted to 1/(ρ + aη) + cη. The result is the cells' mean ρ, and the extrapolation is our own. The atoms are at rest, so it leaves out phonons, as well as grain boundaries, surfaces, spin–orbit coupling and localisation beyond the cell.", "structures found by": "Three supercells of different shapes each had 128 W and 64 N sites. In each, 23 random W atoms were replaced by Al. Each cell was shaken and relaxed on the learned potential PET-MAD, and PBEsol then relaxed its atoms and its cell. The disorder is frozen in, and wasn't annealed. We didn't calculate whether the crystal would hold so much, or would hold it in this form, so a real film may instead have other defects, clusters or a second phase.", "our tests": "We compared about 680 of our results with about 3 defects for each 100 sites, in PBEsol, with the dilute limit by another method and program, which they needn't match exactly. In hosts with ample carriers, about 530 defects with no spin gave a median of 0.99 times that limit, with four fifths between 0.78 and 1.22 times, and all between 0.3 and 2.5. Another 70 weak scatterers, whose limit is under 5 µΩ·cm, gave 0.8 to 2.3 times, and 34 that were run with spin 0.2 to 1.9. In semimetals and other hosts with few carriers, 46 gave 0.1 to 3.3 times. That leaves out the cases that we call unresolved and ten whose guests lay in another place, and no larger amount was compared. The functionals share these errors, so their spread is no bound on them.", "lab check": "This method narrowly passed its lab check on crystals. r²SCAN (or PBEsol, for three with moments) was off by a factor of 1.32 on average, where our limit for passing is 1.35, against the measured residual resistivities of 21 crystals with 2 to 26% of vacancies or solutes. It gave 0.6 to 1.3 times the measured value, but 3.5 times for one nitride whose perfect crystal is unstable. It put in the right order all ten pairs that differ only in amount, and whose measured values differ by over 20%. None had interstitials or exchanged atoms, and none was of NiAl, TiN, Ru, Mo, Rh or Ir.", "doubts": ["Some of these results are doubtful; see the notes after them."], "results": {"r²SCAN": {"the residual resistivity, in µΩ·cm": 138, "the same from each cell alone, µΩ·cm": [138, 131, 146], "the same from η of 0.2 to 0.6 eV, µΩ·cm": 140, "the same for the perfect crystal, which should give zero, µΩ·cm": 2.6, "states at the Fermi level, per eV and atom": 0.38, "the perfect crystal's states there": 0.56}, "PBEsol": {"the residual resistivity, in µΩ·cm": 134, "the same from each cell alone, µΩ·cm": [132, 127, 141], "the same from η of 0.2 to 0.6 eV, µΩ·cm": 135, "the same for the perfect crystal, which should give zero, µΩ·cm": 2.8, "states at the Fermi level, per eV and atom": 0.41, "the perfect crystal's states there": 0.6}, "LDA": {"the residual resistivity, in µΩ·cm": 133, "the same from each cell alone, µΩ·cm": [132, 127, 141], "the same from η of 0.2 to 0.6 eV, µΩ·cm": 135, "the same for the perfect crystal, which should give zero, µΩ·cm": 2.8, "states at the Fermi level, per eV and atom": 0.41, "the perfect crystal's states there": 0.6}}, "the methods' range, as % of their mean": 4, "the resistivity over the number of defects for each 100 of all the sites, µΩ·cm": {"r²SCAN": 12, "PBEsol": 11, "LDA": 11}, "each element's rough share of the states at the Fermi level within the atoms' spheres, in r²SCAN, %": {"W": 91, "N": 8, "Al": 1}, "the relaxed cells, in PBEsol": {"density, g/cm³": 15.4, "the perfect crystal's density, g/cm³": 17.8, "swelling over the perfect crystal with as many sites, % by volume (unsure by 0.5 points or more)": -1.3, "the largest principal strain of any cell against the perfect crystal, at equal volumes, % (unsure by up to 2 points)": 1.4, "rms move of the atoms from their sites, Å": 0.08, "shortest and typical distance from an atom of the first element to the nearest of the second, Å": {"Al–Al": [2.76, 2.82], "Al–N": [1.94, 1.99], "Al–W": [2.59, 2.69], "N–N": [2.67, 2.81], "N–W": [2.04, 2.09], "W–W": [2.56, 2.68]}}, "the first cell": {"vectors, Å": [[-6.37, -10.6, -3.871], [10.627, -6.355, -3.902], [2.108, -6.388, 11.712]], "atoms, Å": [["N", 2.13, -14.83, -3.76], ["N", 2.06, -12.85, -1.78], ["N", 2.2, -19.09, 4.07], ["N", 2.15, -17.0, 5.88], ["N", 4.27, -16.95, -0.02], ["N", 4.25, -14.85, 1.97], ["N", 6.37, -14.84, -3.88], ["N", 6.32, -12.72, -1.99], ["N", 6.34, -19.14, 3.94], ["N", 6.36, -16.95, 5.95], ["N", -4.21, -12.72, 0.0], ["N", 6.37, -16.95, -1.92], ["N", -2.15, -10.6, -3.88], ["N", -2.13, -8.52, -1.94], ["N", -2.21, -14.85, 3.95], ["N", -2.14, -12.73, 5.83], ["N", 0.08, -12.8, 0.01], ["N", 0.01, -10.61, 1.93], ["N", 2.05, -10.5, -4.02], ["N", 2.13, -8.51, -1.93], ["N", 2.11, -14.87, 3.78], ["N", 2.08, -12.7, 5.86], ["N", 4.28, -12.74, -0.03], ["N", 4.27, -10.6, 1.97], ["N", 6.36, -10.62, -3.89], ["N", 6.38, -8.52, -1.95], ["N", 6.34, -14.85, 3.98], ["N", 6.31, -12.72, 5.87], ["N", 8.59, -12.72, 0.07], ["N", 8.6, -10.62, 1.95], ["N", -2.12, -10.6, 4.0], ["N", 8.51, -14.86, 1.99], ["N", 0.0, -8.52, -0.02], ["N", 0.02, -6.35, 2.0], ["N", 0.01, -12.72, 7.8], ["N", -0.04, -10.68, 9.67], ["N", 2.12, -10.65, 3.94], ["N", 2.14, -8.41, 5.72], ["N", 4.24, -8.5, -0.03], ["N", 4.23, -6.38, 1.86], ["N", 4.25, -12.72, 7.84], ["N", 2.1, -4.23, -1.98], ["N", 6.34, -10.61, 3.96], ["N", 6.33, -8.5, 5.86], ["N", 8.51, -8.5, 0.01], ["N", 2.12, -16.98, -1.9], ["N", 8.49, -12.74, 7.96], ["N", 6.43, -4.18, -1.91], ["N", 10.62, -10.59, 4.06], ["N", 4.24, -19.14, 2.08], ["N", 0.01, -4.26, 0.14], ["N", 0.01, -2.15, 1.97], ["N", -0.05, -8.45, 7.93], ["N", 10.61, -12.73, 5.88], ["N", 2.13, -6.4, 3.87], ["N", 2.17, -4.22, 5.99], ["N", 4.26, -4.25, -0.03], ["N", -2.16, -12.76, -1.99], ["N", 4.23, -8.48, 7.77], ["N", -2.15, -16.99, 5.86], ["N", 0.03, -16.95, 0.02], ["N", 0.1, -14.85, 1.84], ["N", 12.71, -12.73, 7.78], ["N", 4.26, -14.81, -5.94], ["Al", 2.13, -14.87, -1.78], ["Al", 2.15, -14.87, 1.81], ["Al", 2.14, -19.13, 6.08], ["Al", 4.26, -19.13, 4.06], ["Al", 4.24, -16.92, 5.76], ["Al", 4.2, -12.75, -2.03], ["Al", 2.16, -12.58, 0.14], ["Al", 4.19, -10.6, -3.8], ["Al", 4.19, -14.87, 7.72], ["Al", 0.05, -6.41, 4.06], ["Al", -0.02, -10.57, 7.72], ["Al", 2.14, -8.51, 0.1], ["Al", 2.13, -8.49, 3.73], ["Al", 2.13, -10.57, 5.94], ["Al", 4.29, -4.21, -2.07], ["Al", 10.63, -8.49, 0.12], ["Al", 6.41, -6.28, -1.78], ["Al", 10.53, -10.67, 6.03], ["Al", -4.32, -14.81, 4.13], ["Al", 10.67, -10.58, 2.01], ["Al", 10.6, -14.83, 6.0], ["Al", 2.04, -6.46, 9.63], ["Al", -0.14, -14.86, -0.13], ["W", 4.22, -14.87, -3.8], ["W", 4.33, -14.86, -0.19], ["W", 2.16, -12.66, -3.88], ["W", -0.03, -12.7, -2.08], ["W", 4.29, -16.99, 2.09], ["W", 6.4, -16.88, 0.17], ["W", 6.35, -16.98, 3.84], ["W", 6.43, -14.83, -1.79], ["W", -2.1, -8.52, 0.14], ["W", -2.15, -8.47, 3.79], ["W", 6.35, -14.84, 1.87], ["W", 4.29, -12.68, -5.63], ["W", -2.16, -12.79, 7.92], ["W", 6.41, -12.73, -4.09], ["W", -4.25, -12.74, 2.15], ["W", -2.12, -12.68, 0.12], ["W", -2.09, -12.73, 3.75], ["W", 6.36, -18.97, 1.86], ["W", -2.13, -10.62, -1.81], ["W", -0.01, -10.64, -3.75], ["W", -0.04, -10.63, -0.15], ["W", -2.11, -10.62, 1.89], ["W", -2.04, -14.87, 6.01], ["W", -0.03, -14.87, 3.95], ["W", -0.05, -14.84, 7.69], ["W", -4.29, -8.49, -2.06], ["W", -0.04, -12.73, 2.08], ["W", 2.13, -12.75, 3.77], ["W", -0.01, -12.81, 5.69], ["W", 2.13, -10.67, -1.9], ["W", 4.33, -10.63, -0.16], ["W", 2.14, -10.59, 1.81], ["W", 2.01, -14.84, 5.88], ["W", 4.24, -14.84, 4.07], ["W", 0.01, -8.48, -2.12], ["W", 4.3, -12.73, 2.09], ["W", 6.39, -12.73, 0.1], ["W", 6.35, -12.73, 3.78], ["W", 4.2, -12.76, 5.74], ["W", 6.45, -10.6, -1.8], ["W", 8.52, -10.61, -3.84], ["W", 8.4, -10.61, -0.15], ["W", 6.4, -10.6, 1.88], ["W", 6.43, -14.81, 6.1], ["W", 8.47, -14.81, 4.13], ["W", 6.43, -8.48, -4.01], ["W", 4.26, -8.52, -2.15], ["W", 8.47, -12.74, 2.17], ["W", 10.55, -12.72, 3.77], ["W", 8.48, -12.73, 5.85], ["W", 8.45, -16.96, 2.2], ["W", 0.01, -10.66, 4.05], ["W", 8.47, -17.01, 5.74], ["W", -0.03, -8.48, 2.13], ["W", 0.07, -8.52, 5.79], ["W", -2.16, -6.37, -1.84], ["W", 2.13, -12.76, 7.97], ["W", -0.05, -6.39, -0.1], ["W", 8.5, -12.72, -2.02], ["W", 4.22, -10.7, 4.08], ["W", 4.2, -10.61, 7.64], ["W", 2.08, -10.69, 9.69], ["W", 4.3, -8.5, 2.11], ["W", 6.36, -8.53, 0.14], ["W", 6.41, -8.47, 3.77], ["W", 4.21, -8.41, 5.68], ["W", 2.06, -6.36, -1.79], ["W", 6.37, -12.7, 8.0], ["W", 4.26, -6.39, -0.26], ["W", 2.13, -6.34, 1.76], ["W", 6.37, -10.62, 6.04], ["W", 8.48, -10.61, 4.05], ["W", 8.44, -10.62, 7.74], ["W", 8.43, -8.47, 2.12], ["W", 4.19, -19.07, -0.03], ["W", 2.11, -19.08, 1.97], ["W", 10.6, -12.76, 8.03], ["W", 8.49, -6.37, -0.13], ["W", 6.35, -6.41, 1.77], ["W", 6.46, -21.25, 3.63], ["W", 2.18, -14.87, -5.87], ["W", -0.01, -4.25, 2.29], ["W", 2.1, -4.26, 0.08], ["W", 2.15, -4.26, 3.85], ["W", 2.06, -8.53, 7.85], ["W", 0.01, -2.13, -0.16], ["W", 8.52, -8.48, -2.08], ["W", 2.12, -6.31, 6.01], ["W", 4.22, -6.35, 3.98], ["W", 4.22, -6.37, 7.63], ["W", 4.15, -4.26, 2.08], ["W", 0.02, -14.85, -3.67], ["W", -2.11, -14.84, 1.87], ["W", 4.21, -8.51, 9.87], ["W", 6.4, -8.48, 7.95], ["W", -2.19, -12.73, -4.11], ["W", -4.26, -12.73, -2.08], ["W", -0.07, -16.99, 2.1], ["W", 2.15, -17.03, 0.22], ["W", 2.07, -16.97, 3.79], ["W", 0.0, -16.91, 5.75], ["W", 4.27, -16.97, -5.69], ["W", -4.27, -10.61, -3.78], ["W", -4.16, -10.62, -0.11], ["W", 4.25, -17.02, -2.12]]}, "notes_on_the_results": {"doubts": ["In our other runs this crystal has imaginary harmonic phonons in PBEsol, though those hadn't converged with their meshes, and the perfect supercell's atoms moved little here. "]}, "run_times": ["relaxations with the learned potential PET-MAD, and not DFT, 4 runs (192 atoms): 17 to 37 s each on 4 vCPUs (AMD EPYC, Intel Xeon).", "PBEsol relaxation, in VASP, 5 runs (192 atoms): 1,610 to 7,325 s each on 32 vCPUs (AMD EPYC, Intel Xeon).", "r²SCAN single point with optical matrix elements, in VASP, 6 runs (192 atoms): 1,267 to 2,467 s each on 32 vCPUs (AMD EPYC, Intel Xeon).", "PBEsol single point with optical matrix elements, in VASP, 6 runs (192 atoms): 1,005 to 1,906 s each on 32 vCPUs (AMD EPYC, Intel Xeon).", "LDA single point with optical matrix elements, in VASP, 6 runs (192 atoms): 734 to 1,675 s each on 32 vCPUs (AMD EPYC, Intel Xeon)."]}